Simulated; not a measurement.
{"property": "capture of carriers at a defect's level", "host": "wurtzite ZnO", "formula": "ZnO", "space_group": "P6_3mc", "defect": "F on a site of O next to a vacancy of O", "symbol": "F_O–v_O", "level": "(+3/+2)", "series": ["Capture at the levels of F_O–v_O in wurtzite ZnO", "Capture at the (+3/+2) level of F_O in wurtzite ZnO, alone and with a neighbouring defect", "Capture at the (+3/+2) level of v_O in wurtzite ZnO, alone and with a neighbouring defect"], "method": "Every value is calculated by DFT, and not measured, in our plane-wave PAW DFT code. Each is under its method's name: the screened hybrid HSE06; DD-r²SCAN, which is r²SCAN with a share of 1/ε∞ = 0.229 of unscreened exact exchange; the middle-range hybrid HISS; or plain r²SCAN, whose gap is too narrow. The cell has 140 sites, on r²SCAN's lattice, with one mean-value k-point and smooth cutoffs centred on 510 eV (HSE06 and HISS) and 570 eV (DD-r²SCAN and r²SCAN). Each charge's start came from a search of many sites, shapes and spins in r²SCAN and HSE06, on an earlier build. HSE06 relaxed those starts. To find two states that a downhill path joins, one charge's structure is then given the other charge and relaxed. Each method relaxed both states at those spins, and followed each along the line through the minima, with closed shells kept unpolarised. Lower electronic states were searched for at both minima's structures, and not at the other points. The points take a looser SCF tolerance than the default, which moved a test's energy by under 0.2 meV. Where the carrier leaves its orbital on the defect, the difference of the two curves is extended as a straight line. Levels have Kumagai and Oba's correction (Phys. Rev. B 89, 195205), and count from that method's own band edges. The ions beyond the cell are added, as a second vibration that a point charge displaces, to the relaxation energies, Huang–Rhys factors, light, barriers and cross-sections. Cross-sections follow Alkauskas, Yan and Van de Walle (Phys. Rev. B 90, 075202), on each method's anharmonic curves. All take HSE06's electron–phonon coupling with the bands within 26 meV of the edge, uncorrected for the cell's charge, and a point charge's Sommerfeld factor at HSE06's harmonic mean mass. That analysis is by our own code. There is no spin–orbit coupling, dispersion term, vibrational entropy or narrowing of the gap by vibrations.", "lab_check": {"result": "This kind missed most of the marks that were set before it was compared with measurements. Only its levels passed. The figures are HSE06's, mostly for Si, Ge and GaN, and no gate oxide or silicon nitride was checked.", "levels": "Passed in HSE06 and DD-r²SCAN, and missed in the other two. 55 of 57 were found, and missed by 0.13 eV on average (10% of the gap), and by up to 0.67. DD-r²SCAN's missed by 0.13, HISS's by 0.18 and r²SCAN's by 0.28. Differences within a host missed by 0.14 eV, which is 90% of their mean size, though those over 0.2 eV had the right sign in 93% of pairs. The only three in oxides (Ga₂O₃ and ZnO) were all about 0.4 eV too shallow (34 to 71% of their depth). HSE06's gaps of GaN and AlN are 8% too narrow, and the other hybrids' 5 to 16% too wide. Oxides' gaps may be further off.", "relaxation_energies": "Missed. 20 were too large by 0.17 eV on average (53% of the measured mean), as an offset and not a factor, and the other hybrids' were larger still. In GaN about 0.07 eV of that comes from how the measured ones are defined. Changes within a host were good to 28%, and those over 0.1 eV had the right sign in 96% of pairs. Ten phonon energies were 37% too low, largely as they leave out the ions beyond the cell.", "light": "Missed. All 16 energies were too low, by 0.45 eV on average (17%; DD-r²SCAN's missed by 12% and HISS's by 11%) and by up to 1.3 in ZnO, though changes over 0.2 eV within a host all had the right sign. Ten widths in GaN were within 11% on average, but their order was unreliable.", "cross_sections": "Missed badly. 30 of 44 got a value. The 16 that release under three times their relaxation energy were off by a median factor of 10, and by up to 10⁵. The other 14 were off by a median factor of about 6,000, and by up to 10¹⁰ or more, nearly all too low, as were all 7 at attractive centres.", "barriers": "Missed. The cross-sections' own had a value for only 11, which missed by 0.02 eV on average, or as much as their size. Of the 16 classical barriers on the curves, 8 were under 0.1 eV, and the rest were 0.12 to 2.3 eV. So a high barrier or a small cross-section here doesn't show that the real capture is slow."}, "known_error": "A random sample, of 69 levels of 25 defects, was repeated in HSE06 in a cell about twice as large, at one k-point. In gaps over 2 eV the levels moved by 0.3% of the gap on average, the relaxation energies by 1.5% of their mean and the barriers by 5% of theirs. In narrower gaps those were 1.3%, 7% and 27%, the last mostly in a few cases. Cross-sections typically moved under twofold, but at worst by over 10⁵ (in Ge). By the later, fuller set of those repeats, about one in nine distances between the minima, and one in seven Huang–Rhys factors, moved by 10% or more. Searching 26 crossings in all coordinates changed their barriers by about 20% of their mean, and lowered 5 by over 0.1 eV. In a small cell, VASP's HSE06 repeated 172 sums of the two relaxation energies to 0.3% of their mean in the wider gaps, and to 0.5% in the narrower. In one more it ended in another electronic state, and was 55% higher. A barrier that rests on an extended curve is rough. Searching 61 defects again, with three times the random moves, found a lower state at 7 of their 183 stable charges (4%).", "definitions": "Q is the mass-weighted distance along the straight line from the higher charge's minimum (x = 0) to the lower's (x = 1). A charge's relaxation energy is its energy at the other's structure above its own minimum. Its phonon energy is from the cell's curvature along Q about that minimum, and its Huang–Rhys factor counts the phonons in its relaxation. A barrier on the curves is the least classical energy at which the two states meet, with the carrier at its band's edge. Tunnelling or a crossing off the line can make a real activation energy far lower, and a repulsive centre's field adds to it. Marcus's is (released − λ)²/4λ, for the mean relaxation energy λ, where the two are within twofold. A capture is inverted if it releases more than the final charge's relaxation energy. Light's energies are vertical ones, between the level and that band's edge. They're given where they lie in the gap and both charges keep the carrier on the defect, and don't show that it glows. A width is at half height, for a Gaussian. It takes one vibration along the line for all those in the cell, and so is narrower than they would give wherever soft and stiff ones both take part. A cross-section is for direct capture by many phonons alone, into one final structure, and is the coefficient over √(3kT/m), with the density-of-states mass. It leaves out capture through excited or hydrogen-like states, other vibrations, Auger capture and light, so a real one can be far larger. The carrier is taken to be in its band, though many oxides trap holes by themselves. A host's atom between the sites, with an empty site beside it, has sometimes just swung aside by about 1 Å, with its bonds whole. A small v is a vacancy.", "notes_with_values_in_HSE06_unless_they_name_another_method": ["Some of these results are doubtful; see the notes after them."], "band_gap_eV": {"HSE06": 2.54, "DD-r²SCAN": 3.35, "HISS": 3.46, "r²SCAN": 1.26}, "level_above_valence_band_eV": {"HSE06": 1.56, "DD-r²SCAN": 2.06, "HISS": 2.2, "r²SCAN": 0.6}, "distance_between_the_minima_u½Å": {"HSE06": 8.28, "DD-r²SCAN": 8.26, "HISS": 7.94, "r²SCAN": 8.84}, "longest_move_of_an_atom_Å": {"HSE06": 0.81, "DD-r²SCAN": 0.82, "HISS": 0.79, "r²SCAN": 0.85}, "part_of_each_relaxation_energy_from_ions_beyond_the_cell_eV": 0.21, "states": [{"charge": 3, "net_spin_μB": 0, "structure_in_HSE06": "One F lies on a 4-fold site of O, with 4 Zn at 2.02 to 2.39 Å. A 4-fold site of O is empty, 3.17 Å from the F.", "relaxation_energy_eV": {"HSE06": 1.42, "DD-r²SCAN": 1.48, "HISS": 1.54, "r²SCAN": 1.26}, "phonon_energy_meV": {"HSE06": 14, "DD-r²SCAN": 15, "HISS": 15, "r²SCAN": 13}, "Huang_Rhys_factor": {"HSE06": 90.0, "DD-r²SCAN": 89.0, "HISS": 94.0, "r²SCAN": 85.0}}, {"charge": 2, "net_spin_μB": 1, "structure_in_HSE06": "One F lies on a 4-fold site of O, with 4 Zn at 2.12 to 2.25 Å. A 4-fold site of O is empty, 3.17 Å from the F.", "relaxation_is_a_rough_one_from_an_extended_curve_in": "HSE06, DD-r²SCAN, HISS and r²SCAN", "relaxation_energy_eV": {"HSE06": 1.14, "DD-r²SCAN": 1.18, "HISS": 1.14, "r²SCAN": 0.9}, "phonon_energy_meV": {"HSE06": 14, "DD-r²SCAN": 15, "HISS": 16, "r²SCAN": 13}, "Huang_Rhys_factor": {"HSE06": 67.0, "DD-r²SCAN": 69.0, "HISS": 63.0, "r²SCAN": 58.0}}], "electron_capture": {"reaction": "F_O–v_O(+3) + e⁻ → F_O–v_O(+2)", "centre": "attractive", "energy_released_eV": {"HSE06": 0.98, "DD-r²SCAN": 1.29, "HISS": 1.26, "r²SCAN": 0.66}, "barrier_rests_on_an_extended_curve_in": "HSE06, DD-r²SCAN, HISS and r²SCAN", "barrier_on_the_curves_eV": {"HSE06": 0.01, "DD-r²SCAN": 0.0, "HISS": 0.0, "r²SCAN": 0.03}, "Marcus's_barrier_eV": {"HSE06": 0.02, "DD-r²SCAN": 0.0, "HISS": 0.0, "r²SCAN": 0.04}, "absorbed_light_that_frees_the_carrier_eV": {"HSE06": 2.41, "DD-r²SCAN": 2.77, "HISS": 2.8}, "doubts_on_the_cross_section": "A value over 1.7e-13 cm² passes what s-wave scattering allows at 300 K, so it only shows that the capture is very fast.", "direct_multiphonon_cross_section_at_300_K_cm²": {"HSE06": 2.2e-11, "DD-r²SCAN": 2.8e-11, "HISS": 2.7e-11, "r²SCAN": 1.5e-11}, "its_range_among_the_hybrids_in_decades": 0.1, "in_HSE06": {"coupling_eV_per_u½Å": 0.12, "coupling_taken_at": "F_O–v_O(+2)", "Sommerfeld_factor_at_300_K": 27.0, "coefficient_at_300_K_cm³_per_s": 0.00053, "cross_section_cm²": {"150 K": 5.1e-11, "450 K": 1.3e-11}, "its_activation_energy_near_300_K_eV": -0.03}}, "hole_capture": {"reaction": "F_O–v_O(+2) + h⁺ → F_O–v_O(+3)", "centre": "repulsive", "energy_released_eV": {"HSE06": 1.56, "DD-r²SCAN": 2.06, "HISS": 2.2, "r²SCAN": 0.6}, "barrier_on_the_curves_eV": {"HSE06": 0.0, "DD-r²SCAN": 0.08, "HISS": 0.09}, "Marcus's_barrier_eV": {"HSE06": 0.02, "DD-r²SCAN": 0.1, "HISS": 0.14, "r²SCAN": 0.05}, "emitted_light_eV": {"HSE06": 0.14, "DD-r²SCAN": 0.58, "HISS": 0.66}, "its_width_at_0_K_eV": {"DD-r²SCAN": 0.41, "HISS": 0.42}, "no_cross_section": "No usable electron–phonon coupling was obtained."}, "agreement_between_methods": {"the_level_lies": {"in the gap's upper half": "HSE06, DD-r²SCAN and HISS", "in the gap's lower half": "r²SCAN"}, "the_lower_barrier_on_the_curves_is": {"neither, within 0.05 eV or both too high": "HSE06", "the electron's": "DD-r²SCAN, HISS and r²SCAN"}, "the_electron's_capture_is": {"not inverted": "HSE06 and r²SCAN", "inverted": "DD-r²SCAN and HISS"}, "the_hole's_capture_is": {"inverted": "HSE06, DD-r²SCAN and HISS", "not inverted": "r²SCAN"}, "range_of_λ_among_the_hybrids_as_percent_of_its_mean": 4}, "atoms_in_HSE06": {"orbital_that_takes_the_carrier": "By Löwdin's projections at x = 0.43 and one k-point, which can make like atoms differ, it has 15% on Zn1 (mostly s), 14% on Zn6 (mostly s), 12% on Zn5 (mostly s) and 11% on Zn7 (mostly s), and 12% on the half of the atoms that is furthest from the defect.", "bonds_and_near_distances_that_change_most_Å_from_+3_to_+2": ["Zn1–O1 2.299 → 3.282", "Zn6–Zn1 4.268 → 3.353", "Zn7–Zn1 4.161 → 3.252", "Zn5–Zn1 4.140 → 3.248", "O1–Zn10 2.150 → 2.017", "Zn1–F1 2.017 → 2.118", "Zn9–O1 2.030 → 1.971", "O1–Zn8 2.028 → 1.970", "Zn1–O2 1.861 → 1.900"], "shortest_distances_between_a_vacancy's_neighbours_Å": ["Zn–Zn 4.14 → 3.25 (3.21 in the perfect crystal)", "Zn–Zn 4.16 → 3.25 (3.21 in the perfect crystal)", "Zn–Zn 3.97 → 3.49 (3.24 in the perfect crystal)", "Zn–Zn 3.99 → 3.49 (3.24 in the perfect crystal)", "Zn–Zn 4.00 → 3.55 (3.24 in the perfect crystal)", "Zn–Zn 4.27 → 3.35 (3.21 in the perfect crystal)"], "columns": "atom | place at x = 0, in Å from the defect's middle | move to x = 1, in Å | moments at x = 0 and 1, in μB | Bader charges likewise", "nearest_atoms": ["F1 | -0.81 -0.47 -1.28 | 0.01 0.01 -0.03 | 0.00 0.01 | -0.81 -0.82", "Zn1 | 0.93 0.54 -1.44 | 0.01 0.01 0.81 | 0.00 0.23 | 1.31 1.00", "Zn2 | -2.60 0.57 -0.66 | 0.01 0.00 -0.01 | 0.00 0.00 | 1.33 1.33", "Zn3 | -0.82 -2.54 -0.68 | 0.01 0.01 0.00 | 0.00 0.00 | 1.33 1.33", "Zn4 | -0.86 -0.49 -3.66 | 0.04 0.02 0.11 | 0.00 0.00 | 1.31 1.32", "Zn5 | 2.79 -0.69 2.04 | -0.22 0.13 -0.10 | 0.00 0.12 | 1.26 1.17", "Zn6 | -1.18 -0.69 2.06 | 0.26 0.16 -0.12 | 0.00 0.14 | 1.26 1.15", "Zn7 | 0.80 2.77 2.07 | 0.00 -0.26 -0.11 | 0.00 0.12 | 1.26 1.17", "O1 | 0.82 0.47 -3.74 | -0.01 0.00 -0.18 | 0.00 0.00 | -1.31 -1.30", "O2 | 0.78 2.39 -1.36 | 0.01 -0.07 0.06 | 0.00 0.04 | -1.29 -1.29", "Zn8 | 0.80 2.47 -3.40 | 0.01 -0.13 0.09 | 0.00 0.00 | 1.31 1.31", "Zn9 | 2.55 -0.54 -3.40 | -0.11 0.07 0.09 | 0.00 0.00 | 1.31 1.31", "Zn10 | 0.84 0.49 -5.89 | -0.01 -0.01 -0.04 | 0.00 0.00 | 1.31 1.31"]}, "curves_in_HSE06": {"columns": "x | Q in u½Å | the cell's energy in eV above its own minimum, of F_O–v_O(+3) | of F_O–v_O(+2). Brackets mark a point that the curve leaves out, as one charge's electrons are changing their state there or before it, and a dash one that wasn't obtained.", "points": ["-0.75 | -6.18 | 2.713 | (3.430)", "-0.63 | -5.23 | 1.502 | (2.222)", "-0.49 | -4.07 | 0.693 | (1.411)", "-0.33 | -2.73 | 0.237 | (0.948)", "0.00 | 0.00 | 0.000 | (0.631)", "0.14 | 1.18 | 0.028 | (0.561)", "0.29 | 2.37 | 0.103 | (0.472)", "0.43 | 3.55 | 0.223 | 0.358", "0.57 | 4.73 | 0.390 | 0.233", "0.71 | 5.91 | 0.608 | 0.117", "0.86 | 7.10 | 0.883 | 0.033", "1.00 | 8.28 | 1.216 | 0.000", "1.31 | 10.81 | 2.122 | 0.186", "1.54 | 12.73 | (2.956) | 0.624", "1.78 | 14.76 | (3.917) | 1.418", "2.03 | 16.83 | – | 2.586"]}, "host_crystal": {"primitive_cell_Å": ["3.2354 0.0000 0.0000", "-1.6177 2.8020 0.0000", "0.0000 0.0000 5.2115"], "supercell_matrix": [[2, 4, -1], [1, -3, -1], [-4, -3, -1]], "nearest_image_Å": 12.4, "means_over_directions_in_r²SCAN": {"optical_permittivity": 4.36, "static_permittivity": 9.08, "mean_longitudinal_optical_phonon_meV": 70}, "masses_of_one_band_and_valley_in_HSE06": {"electron": {"density_of_states": 0.25, "harmonic_mean": 0.25}, "hole": {"density_of_states": 1.7, "harmonic_mean": 0.7}}}, "notes_on_the_results": {"notes_with_values_in_HSE06_unless_they_name_another_method": ["F_O–v_O(+2) is never the lowest charge (a negative U), by at least 0.35 eV: +3 and +1 are equal at 1.20 eV from the valence band's edge.", "In the search for starts this pair at +3 and +2 lay above its separated parts at every Fermi level, so there it isn't bound, and would last only while they can't move.", "In HSE06, DD-r²SCAN, HISS and r²SCAN an atom moves by over 0.6 Å, so one straight vibration describes the change only roughly."]}, "run_times": ["HSE06 relaxation and search for lower electronic states in our DFT code, 3 runs (139 atoms): 19 to 24 s each on one H100.", "HSE06 in our DFT code: both charges' relaxations, the points of both curves, and the searches for lower electronic states (139 atoms): 163 s on one H100.", "HSE06 relaxation of the perfect supercell, and band edges in the primitive cell, in our DFT code (140 atoms): 13 s on one H200.", "HSE06 electron–phonon couplings with the band edges in our DFT code (139 atoms): 81 s on one H100.", "DD-r²SCAN in our DFT code: both charges' relaxations, the points of both curves, and the searches for lower electronic states (139 atoms): 221 s on one H100.", "DD-r²SCAN relaxation of the perfect supercell, and band edges in the primitive cell, in our DFT code (140 atoms): 16 s on one H100.", "HISS in our DFT code: both charges' relaxations, the points of both curves, and the searches for lower electronic states (139 atoms): 224 s on one H100.", "HISS relaxation of the perfect supercell, and band edges in the primitive cell, in our DFT code (140 atoms): 26 s on one H200.", "r²SCAN in our DFT code: both charges' relaxations, the points of both curves, and the searches for lower electronic states (139 atoms): 1,183 s on 32 vCPUs (Intel Xeon Platinum 8488C).", "r²SCAN relaxation of the perfect supercell, and band edges in the primitive cell, in our DFT code (140 atoms): 19 s on 32 vCPUs (AMD EPYC 9755)."]}